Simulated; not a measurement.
{"formula": "Hf4SbAsP2", "space_group": "P-6m2", "property": "plasma frequency and Fermi velocity", "method": {"name": "r²SCAN", "program": "The DFT code and BoltzTraP2 26.3.1", "known_error": "In our tests on 28 metals, its plasma frequencies missed the measured ones by 13% in the median and were mostly too high, most of all in the magnets Fe and FeSn, at 1.7 and 2.6 times the measured."}, "notes": ["BoltzTraP2 interpolated the bands from 1736 irreducible k-points. The sums over the Fermi surface are at 300 K, without spin–orbit coupling. The plasma frequency is Drude's, unscreened. All electrons are taken to have one mean free path λ, which isn't calculated. Correlations that make electrons heavier are left out."], "structure": {"cell": {"a": 3.755, "c": 12.841}, "sites": [["Hf", "2g", 0, 0, 0.3661], ["Hf", "2h", "1/3", "2/3", 0.1521], ["Sb", "1a", 0, 0, 0], ["As", "1d", "1/3", "2/3", 0.5], ["P", "2i", "2/3", "1/3", 0.2581]], "relaxed_in": "r²SCAN", "starting_structure": "a calculated one from the Open Quantum Materials Database"}, "values": {"plasma_frequency_eV": 2.59, "rms_fermi_velocity_1e5_m_per_s": 4.94, "resistivity_times_mean_free_path_1e-16_ohm_m2": 39.6, "lowest_plasma_frequency_eV": 1.88, "highest_plasma_frequency_eV": 2.88, "resistivity_times_mean_free_path_along_best_axis_1e-16_ohm_m2": 32.7, "resistivity_times_mean_free_path_along_worst_axis_1e-16_ohm_m2": 69.2}, "ground_state": {"method": "r²SCAN", "program": "dft", "energy_above_hull_meV_per_atom": 4, "magnetic_order": "none"}, "notes_on_the_results": {"notes": ["The plasma frequency is 2.88 eV in the ab plane and 1.88 along c, with a root mean square of 2.59. On their own k-mesh, these sums have 0.21 states per eV and atom at the Fermi level.", "The resistivity times λ is 32.7 × 10⁻¹⁶ Ω m² in the ab plane and 69.2 along c, with a harmonic mean of 39.6."]}, "run_times": {"this_property": ["r²SCAN single point with band energies, 2 runs (8 atoms, 363 k-points): 19 s (bands at 57 k-points) and 23 s (bands at 108 k-points) on 4 vCPUs (AMD EPYC).", "r²SCAN single point with band energies, 7 runs (8 atoms, 363 k-points): from 21 s (bands at 320 k-points) to 56 s (bands at 1,736 k-points) on 16 vCPUs (AMD EPYC), summing to 3.5 min.", "BoltzTraP2, band interpolation and Boltzmann transport, 5 runs (8 atoms, 7 bands): from 6 s (57 irreducible k-points) to 33 s (1,736 irreducible k-points) on 4 vCPUs (AMD EPYC), summing to 61 s.", "Together these used 62 vCPU-minutes."]}}